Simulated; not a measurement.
{"formula": "WS2", "space_group": "P-6m2", "property": "electric field gradients and quadrupole couplings", "method": {"name": "r²SCAN+rVV10", "program": "dft", "known_error": "In our tests on 74 crystals, 83 quadrupole couplings of various elements lay typically 10% from the measured ones, and within 25% four times in five, though small ones can be far off."}, "notes": ["The gradients are for atoms at rest. Vzz is the tensor's principal value of largest size. A coupling is the size of eQVzz/h, for the isotope's tabulated quadrupole moment Q (Stone, IAEA, INDC(NDS)-0833, 2021).", "Spin–orbit coupling is left out, which can move the gradients at and beside W. In our tests it moved some heavy elements' by next to nothing, and Bi's in Bi₂Se₃ by over half.", "We haven't compared a gradient at W with measurement, so the known error doesn't cover it.", "The remaining notes are on the crystal's structure and ground state.", "The gap in r²SCAN+rVV10 is typically 20 to 30% too narrow, by our tests.", "With spin–orbit coupling a gap in r²SCAN+rVV10 is usually too narrow, so it needn't be nearer the real one than the gap without."], "values": {"sites": {"W": {"Vzz_1e21_V_per_m2": -17.4, "asymmetry": 0.0}, "S": {"Vzz_1e21_V_per_m2": -4.83, "asymmetry": 0.0, "Vzz_axis": "along c", "isotope": "33S", "quadrupole_coupling_size_MHz": 8.1, "highest_NQR_line_MHz": 4.05}}}, "structure": {"cell": {"a": 3.168, "c": 6.833}, "sites": [["W", "1a", 0, 0, 0], ["S", "2h", "1/3", "2/3", 0.2288]], "relaxed_in": "r²SCAN+rVV10", "starting_structure": "a calculated one from the Alexandria database"}, "ground_state": {"method": "r²SCAN+rVV10", "program": "dft", "energy_above_hull_meV_per_atom": 24, "magnetic_order": "none"}, "notes_on_the_results": {"notes": ["By Löwdin's projections, S's p orbital along the axis of Vzz holds 1.56 electrons, and the two across it 1.40 each on average. These counts move charge from anions to cations, so they compare only between sites with like neighbours, and to about 0.03 electron. In our tests an imbalance of under 0.2 electron followed the gradient poorly.", "The remaining notes are on the crystal's structure and ground state.", "The crystal lies 24 meV per atom above another structure of this formula, a measured one (COD 9012191) in space group P6_3/mmc."]}, "run_times": {"this_property": ["r²SCAN+rVV10 single point with electric field gradients (3 atoms, 864 k-points): 7 s on 4 vCPUs (AMD EPYC).", "r²SCAN+rVV10 single point (3 atoms, 864 k-points): 6 s on 4 vCPUs (AMD EPYC).", "Together these used 52 vCPU-seconds."]}}